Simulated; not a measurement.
{"material": "amorphous B₀.₉Al₀.₁O₁.₅ on GaN", "family": "amorphous insulators on GaN and silicon carbide", "design": {"channel": "GaN", "host": "B", "guest": "Al", "share": 0.1, "nitrogen": 0}, "what": "one periodic stack of amorphous B₀.₉Al₀.₁O₁.₅ and GaN(0001), with two interfaces", "formula": "Al5Ga120B49H18N120O90", "method": "Quenched from the melt with the learned potential PET-MAD, and partly relaxed in r²SCAN with the channel's inner planes held. The barriers use this stack's line-up, HSE06 edges for the channel, and dielectric-dependent PBE0 edges for the vibrating glass. The channel is two mirrored halves, whose backs are capped with hydrogen and face each other across a gap.", "check_against_measurements": {"summary": "Barriers for holes were compared with 18 photoemission values from three groups, mostly of simple oxides on GaN. A change of insulator within one group's values was 0.63 eV off, against 1.03 eV for predicting no change, but among the metal oxides alone it was hardly better than predicting no change. Barriers for electrons failed the same check (1.6 eV off, no better than no change), and oxynitrides, the interface's own dipole and the other properties are unchecked.", "properties": {"barrier for holes": {"bar": "missed, with an error in a change of 0.63 eV, where 0.5 was allowed and predicting no change gives 1.03", "least_change_taken_as_resolved": "0.65 eV"}}, "failed": {"barrier for electrons": "an error in a change of 1.63 eV, against a bar of 0.50 and 1.60 for predicting no change"}}, "known_limit": "Against 12 measured cases on GaN and SiC, ten of this method's conduction edges were within about 0.8 eV, as often high as low. MgO's was about 3 eV too low, and that of an oxide of Al and Ti 1.5 eV too high. So a change in the barrier for electrons between insulators was no better than predicting none.", "caveats": ["By our own rule, a cell is partly crystallised if its cations' strongest Bragg peak is over half a perfect crystal's. Glassy ones have 0.15 to 0.4 of it, and some lie between.", "The hybrid's gaps of these glasses can miss those of real films by about 2 eV either way. Silica's is 9.9 eV against a measured 8.9 (Afanas'ev and Stesmans, 2000), and MgO's barriers on GaN are 2.3 eV for holes and 0.1 for electrons, against a measured 1.2 and 2.8 (Supardan and colleagues, 2019)."], "quench_ps": 13.8, "partly_crystallised": false, "strongest_bragg_peak_of_the_cations": 0.145, "barriers_ev": {"electrons": 4.933, "holes": 1.945}, "r2scan_gap_at_one_k_point_ev": 1.776, "largest_force_left_ev_angstrom": 0.398, "structure_from_learned_potential": {"lattice_angstrom": [[9.567, 5.524, 0.0], [-9.567, 5.524, 0.0], [0.0, 0.0, 48.669]], "sites_fractional": [["Ga", 0.002, 0.5031, 0.5762], ["Ga", 0.1696, 0.8465, 0.5761], ["Ga", 0.9943, 0.9969, 0.5769], ["Ga", 0.1696, 0.336, 0.5701], ["Ga", 0.3311, 0.6652, 0.579], ["Ga", 0.3387, 0.1691, 0.5737], ["Ga", 0.5073, 0.508, 0.576], ["Ga", 0.6717, 0.8303, 0.5756], ["Ga", 0.499, 0.9965, 0.5756], ["Ga", 0.6632, 0.3322, 0.5756], ["Ga", 0.8386, 0.6632, 0.576], ["Ga", 0.8305, 0.168, 0.5759], ["N", 0.1685, 0.6747, 0.5646], ["N", 0.3382, 0.0035, 0.5613], ["N", 0.1655, 0.1649, 0.5645], ["N", 0.3364, 0.5023, 0.5631], ["N", 0.5011, 0.8269, 0.5645], ["N", 0.4993, 0.3391, 0.5623], ["N", 0.6751, 0.6682, 0.5622], ["N", 0.8304, 0.0024, 0.5627], ["N", 0.6631, 0.165, 0.563], ["N", 0.8325, 0.4949, 0.5625], ["N", 0.9989, 0.835, 0.5629], ["N", 0.0023, 0.3358, 0.5634], ["Ga", 0.1674, 0.6684, 0.5239], ["Ga", 0.334, 0.9996, 0.5222], ["Ga", 0.1661, 0.1646, 0.5226], ["Ga", 0.3357, 0.5024, 0.5226], ["Ga", 0.5001, 0.832, 0.5237], ["Ga", 0.5006, 0.3348, 0.5226], ["Ga", 0.6684, 0.667, 0.5227], ["Ga", 0.8324, 0.0, 0.5229], ["Ga", 0.6656, 0.1663, 0.523], ["Ga", 0.8329, 0.4995, 0.5229], ["Ga", 0.9996, 0.833, 0.5231], ["Ga", 0.9986, 0.3338, 0.5224], ["N", 0.0, 0.5, 0.51], ["N", 0.1667, 0.8333, 0.51], ["N", 0.0, 0.0, 0.51], ["N", 0.1667, 0.3333, 0.51], ["N", 0.3333, 0.6667, 0.51], ["N", 0.3333, 0.1667, 0.51], ["N", 0.5, 0.5, 0.51], ["N", 0.6667, 0.8333, 0.51], ["N", 0.5, 0.0, 0.51], ["N", 0.6667, 0.3333, 0.51], ["N", 0.8333, 0.6667, 0.51], ["N", 0.8333, 0.1667, 0.51], ["Ga", 0.0, 0.5, 0.4698], ["Ga", 0.1667, 0.8333, 0.4698], ["Ga", 0.0, 0.0, 0.4698], ["Ga", 0.1667, 0.3333, 0.4698], ["Ga", 0.3333, 0.6667, 0.4698], ["Ga", 0.3333, 0.1667, 0.4698], ["Ga", 0.5, 0.5, 0.4698], ["Ga", 0.6667, 0.8333, 0.4698], ["Ga", 0.5, 0.0, 0.4698], ["Ga", 0.6667, 0.3333, 0.4698], ["Ga", 0.8333, 0.6667, 0.4698], ["Ga", 0.8333, 0.1667, 0.4698], ["N", 0.1667, 0.6667, 0.4566], ["N", 0.3333, 1.0, 0.4566], ["N", 0.1667, 0.1667, 0.4566], ["N", 0.3333, 0.5, 0.4566], ["N", 0.5, 0.8333, 0.4566], ["N", 0.5, 0.3333, 0.4566], ["N", 0.6667, 0.6667, 0.4566], ["N", 0.8333, 1.0, 0.4566], ["N", 0.6667, 0.1667, 0.4566], ["N", 0.8333, 0.5, 0.4566], ["N", 0.0, 0.8333, 0.4566], ["N", 1.0, 0.3333, 0.4566], ["Ga", 0.1667, 0.6667, 0.4164], ["Ga", 0.3333, 1.0, 0.4164], ["Ga", 0.1667, 0.1667, 0.4164], ["Ga", 0.3333, 0.5, 0.4164], ["Ga", 0.5, 0.8333, 0.4164], ["Ga", 0.5, 0.3333, 0.4164], ["Ga", 0.6667, 0.6667, 0.4164], ["Ga", 0.8333, 1.0, 0.4164], ["Ga", 0.6667, 0.1667, 0.4164], ["Ga", 0.8333, 0.5, 0.4164], ["Ga", 0.0, 0.8333, 0.4164], ["Ga", 1.0, 0.3333, 0.4164], ["N", 0.0, 0.5, 0.4033], ["N", 0.1667, 0.8333, 0.4033], ["N", 0.0, 0.0, 0.4033], ["N", 0.1667, 0.3333, 0.4033], ["N", 0.3333, 0.6667, 0.4033], ["N", 0.3333, 0.1667, 0.4033], ["N", 0.5, 0.5, 0.4033], ["N", 0.6667, 0.8333, 0.4033], ["N", 0.5, 0.0, 0.4033], ["N", 0.6667, 0.3333, 0.4033], ["N", 0.8333, 0.6667, 0.4033], ["N", 0.8333, 0.1667, 0.4033], ["Ga", 0.0, 0.5, 0.363], ["Ga", 0.1667, 0.8333, 0.363], ["Ga", 0.0, 0.0, 0.363], ["Ga", 0.1667, 0.3333, 0.363], ["Ga", 0.3333, 0.6667, 0.363], ["Ga", 0.3333, 0.1667, 0.363], ["Ga", 0.5, 0.5, 0.363], ["Ga", 0.6667, 0.8333, 0.363], ["Ga", 0.5, 0.0, 0.363], ["Ga", 0.6667, 0.3333, 0.363], ["Ga", 0.8333, 0.6667, 0.363], ["Ga", 0.8333, 0.1667, 0.363], ["N", 0.1667, 0.6667, 0.3499], ["N", 0.3333, 1.0, 0.3499], ["N", 0.1667, 0.1667, 0.3499], ["N", 0.3333, 0.5, 0.3499], ["N", 0.5, 0.8333, 0.3499], ["N", 0.5, 0.3333, 0.3499], ["N", 0.6667, 0.6667, 0.3499], ["N", 0.8333, 1.0, 0.3499], ["N", 0.6667, 0.1667, 0.3499], ["N", 0.8333, 0.5, 0.3499], ["N", 0.0, 0.8333, 0.3499], ["N", 1.0, 0.3333, 0.3499], ["H", 0.3333, 1.0, 0.3289], ["H", 0.1667, 0.1667, 0.3289], ["H", 0.3333, 0.5, 0.3289], ["H", 0.5, 0.8333, 0.3289], ["H", 0.6667, 0.6667, 0.3289], ["H", 0.6667, 0.1667, 0.3289], ["H", 0.8333, 0.5, 0.3289], ["H", 0.0, 0.8333, 0.3289], ["H", 1.0, 0.3333, 0.3289], ["Ga", 0.9857, 0.481, 0.9981], ["Ga", 0.1643, 0.8318, 0.9998], ["Ga", 0.9977, 0.9972, 0.0026], ["Ga", 0.1735, 0.3343, 0.9996], ["Ga", 0.3325, 0.6592, 0.9991], ["Ga", 0.3288, 0.1616, 0.0032], ["Ga", 0.5077, 0.502, 0.0019], ["Ga", 0.6717, 0.8381, 0.0012], ["Ga", 0.4886, 0.9947, 0.9982], ["Ga", 0.651, 0.3223, 0.9977], ["Ga", 0.8315, 0.6628, 0.0002], ["Ga", 0.8373, 0.1649, 0.0019], ["N", 0.1603, 0.6571, 0.0096], ["N", 0.3284, 0.9954, 0.0149], ["N", 0.1636, 0.1656, 0.014], ["N", 0.3383, 0.5006, 0.0136], ["N", 0.4979, 0.8296, 0.0114], ["N", 0.4948, 0.3307, 0.0147], ["N", 0.6704, 0.6725, 0.0144], ["N", 0.8335, 0.9995, 0.0151], ["N", 0.6635, 0.1602, 0.0111], ["N", 0.8241, 0.49, 0.0118], ["N", 0.9979, 0.8287, 0.0135], ["N", 0.0055, 0.3306, 0.0138], ["Ga", 0.1656, 0.665, 0.0521], ["Ga", 0.3331, 0.9993, 0.054], ["Ga", 0.1665, 0.1674, 0.0538], ["Ga", 0.3341, 0.5001, 0.0534], ["Ga", 0.4997, 0.833, 0.0526], ["Ga", 0.5001, 0.3333, 0.054], ["Ga", 0.6676, 0.6679, 0.0539], ["Ga", 0.8332, 0.9999, 0.0544], ["Ga", 0.6655, 0.1659, 0.0523], ["Ga", 0.8316, 0.4981, 0.0524], ["Ga", 0.9998, 0.8323, 0.0535], ["Ga", 0.0015, 0.3335, 0.0535], ["N", 0.0, 0.5, 0.0665], ["N", 0.1667, 0.8333, 0.0665], ["N", 0.0, 0.0, 0.0665], ["N", 0.1667, 0.3333, 0.0665], ["N", 0.3333, 0.6667, 0.0665], ["N", 0.3333, 0.1667, 0.0665], ["N", 0.5, 0.5, 0.0665], ["N", 0.6667, 0.8333, 0.0665], ["N", 0.5, 0.0, 0.0665], ["N", 0.6667, 0.3333, 0.0665], ["N", 0.8333, 0.6667, 0.0665], ["N", 0.8333, 0.1667, 0.0665], ["Ga", 0.0, 0.5, 0.1067], ["Ga", 0.1667, 0.8333, 0.1067], ["Ga", 0.0, 0.0, 0.1067], ["Ga", 0.1667, 0.3333, 0.1067], ["Ga", 0.3333, 0.6667, 0.1067], ["Ga", 0.3333, 0.1667, 0.1067], ["Ga", 0.5, 0.5, 0.1067], ["Ga", 0.6667, 0.8333, 0.1067], ["Ga", 0.5, 0.0, 0.1067], ["Ga", 0.6667, 0.3333, 0.1067], ["Ga", 0.8333, 0.6667, 0.1067], ["Ga", 0.8333, 0.1667, 0.1067], ["N", 0.1667, 0.6667, 0.1199], ["N", 0.3333, 1.0, 0.1199], ["N", 0.1667, 0.1667, 0.1199], ["N", 0.3333, 0.5, 0.1199], ["N", 0.5, 0.8333, 0.1199], ["N", 0.5, 0.3333, 0.1199], ["N", 0.6667, 0.6667, 0.1199], ["N", 0.8333, 1.0, 0.1199], ["N", 0.6667, 0.1667, 0.1199], ["N", 0.8333, 0.5, 0.1199], ["N", 0.0, 0.8333, 0.1199], ["N", 1.0, 0.3333, 0.1199], ["Ga", 0.1667, 0.6667, 0.1601], ["Ga", 0.3333, 1.0, 0.1601], ["Ga", 0.1667, 0.1667, 0.1601], ["Ga", 0.3333, 0.5, 0.1601], ["Ga", 0.5, 0.8333, 0.1601], ["Ga", 0.5, 0.3333, 0.1601], ["Ga", 0.6667, 0.6667, 0.1601], ["Ga", 0.8333, 1.0, 0.1601], ["Ga", 0.6667, 0.1667, 0.1601], ["Ga", 0.8333, 0.5, 0.1601], ["Ga", 0.0, 0.8333, 0.1601], ["Ga", 1.0, 0.3333, 0.1601], ["N", 0.0, 0.5, 0.1732], ["N", 0.1667, 0.8333, 0.1732], ["N", 0.0, 0.0, 0.1732], ["N", 0.1667, 0.3333, 0.1732], ["N", 0.3333, 0.6667, 0.1732], ["N", 0.3333, 0.1667, 0.1732], ["N", 0.5, 0.5, 0.1732], ["N", 0.6667, 0.8333, 0.1732], ["N", 0.5, 0.0, 0.1732], ["N", 0.6667, 0.3333, 0.1732], ["N", 0.8333, 0.6667, 0.1732], ["N", 0.8333, 0.1667, 0.1732], ["Ga", 0.0, 0.5, 0.2135], ["Ga", 0.1667, 0.8333, 0.2135], ["Ga", 0.0, 0.0, 0.2135], ["Ga", 0.1667, 0.3333, 0.2135], ["Ga", 0.3333, 0.6667, 0.2135], ["Ga", 0.3333, 0.1667, 0.2135], ["Ga", 0.5, 0.5, 0.2135], ["Ga", 0.6667, 0.8333, 0.2135], ["Ga", 0.5, 0.0, 0.2135], ["Ga", 0.6667, 0.3333, 0.2135], ["Ga", 0.8333, 0.6667, 0.2135], ["Ga", 0.8333, 0.1667, 0.2135], ["N", 0.1667, 0.6667, 0.2266], ["N", 0.3333, 1.0, 0.2266], ["N", 0.1667, 0.1667, 0.2266], ["N", 0.3333, 0.5, 0.2266], ["N", 0.5, 0.8333, 0.2266], ["N", 0.5, 0.3333, 0.2266], ["N", 0.6667, 0.6667, 0.2266], ["N", 0.8333, 1.0, 0.2266], ["N", 0.6667, 0.1667, 0.2266], ["N", 0.8333, 0.5, 0.2266], ["N", 0.0, 0.8333, 0.2266], ["N", 1.0, 0.3333, 0.2266], ["H", 0.3333, 1.0, 0.2476], ["H", 0.1667, 0.1667, 0.2476], ["H", 0.3333, 0.5, 0.2476], ["H", 0.5, 0.8333, 0.2476], ["H", 0.6667, 0.6667, 0.2476], ["H", 0.6667, 0.1667, 0.2476], ["H", 0.8333, 0.5, 0.2476], ["H", 0.0, 0.8333, 0.2476], ["H", 1.0, 0.3333, 0.2476], ["O", 0.6791, 0.2611, 0.7494], ["B", 0.8071, 0.2152, 0.6381], ["B", 0.2245, 0.735, 0.8183], ["B", 0.2893, 0.0337, 0.6232], ["O", 0.5558, 0.2545, 0.9648], ["O", 0.6632, 0.6477, 0.6535], ["O", 0.4954, 0.949, 0.8448], ["B", 0.2768, 0.3553, 0.7879], ["B", 0.9432, 0.286, 0.6832], ["O", 0.0144, 0.7862, 0.7204], ["O", 0.2433, 0.8156, 0.847], ["O", 0.8972, 0.4521, 0.838], ["O", 0.9422, 0.3885, 0.7], ["O", 0.2246, 0.9973, 0.7313], ["B", 0.9254, 0.0574, 0.8551], ["B", 0.8737, 0.2723, 0.9502], ["Al", 0.5096, 0.8582, 0.8168], ["O", 0.1573, 0.3065, 0.804], ["O", 0.4148, 0.9392, 0.9644], ["Al", 0.1523, 0.0092, 0.9453], ["B", 0.3895, 0.7366, 0.9402], ["O", 0.3925, 0.7267, 0.74], ["B", 0.8427, 0.8963, 0.6271], ["O", 0.2015, 0.119, 0.6668], ["O", 0.9287, 0.5583, 0.6531], ["O", 0.5492, 0.459, 0.8954], ["O", 0.4268, 0.2869, 0.9281], ["O", 0.8765, 0.156, 0.9635], ["B", 0.3657, 0.0994, 0.7294], ["B", 0.7838, 0.3176, 0.9055], ["O", 0.9295, 0.0068, 0.8794], ["B", 0.7856, 0.6538, 0.8145], ["B", 0.0003, 0.4825, 0.6466], ["B", 0.2671, 0.9321, 0.8986], ["O", 0.3047, 0.1471, 0.9648], ["B", 0.4381, 0.2342, 0.9524], ["B", 0.6277, 0.6574, 0.6275], ["O", 0.3486, 0.0088, 0.6467], ["O", 0.8219, 0.7282, 0.6914], ["O", 0.2064, 0.7759, 0.7387], ["O", 0.3791, 0.4765, 0.9238], ["O", 0.7595, 0.7195, 0.8363], ["O", 0.5429, 0.7258, 0.8256], ["O", 0.3516, 0.8325, 0.7007], ["B", 0.8098, 0.2889, 0.7527], ["O", 0.5347, 0.6243, 0.7448], ["O", 0.2638, 0.2916, 0.7627], ["B", 0.3821, 0.9222, 0.8578], ["O", 0.9711, 0.5025, 0.6134], ["O", 0.1383, 0.5364, 0.6536], ["O", 0.5895, 0.4069, 0.7621], ["B", 0.3194, 0.7788, 0.727], ["B", 0.9665, 0.5954, 0.8285], ["B", 0.7775, 0.7507, 0.6674], ["Al", 0.0839, 0.1185, 0.6894], ["O", 0.4584, 0.9487, 0.6115], ["O", 0.8683, 0.0148, 0.9243], ["B", 0.8153, 0.41, 0.8603], ["O", 0.0191, 0.1384, 0.7568], ["O", 0.1338, 0.4203, 0.7264], ["Al", 0.3669, 0.1536, 0.6729], ["O", 0.0964, 0.633, 0.8143], ["B", 0.6499, 0.4224, 0.8907], ["O", 0.6293, 0.3289, 0.6123], ["B", 0.1172, 0.7745, 0.8635], ["O", 0.1619, 0.8616, 0.9624], ["O", 0.6953, 0.3679, 0.9113], ["O", 0.5603, 0.5242, 0.9656], ["O", 0.3728, 0.1713, 0.6124], ["O", 0.3755, 0.5976, 0.6564], ["O", 0.3988, 0.4609, 0.7946], ["B", 0.9121, 0.5785, 0.6263], ["O", 0.4367, 0.1655, 0.7524], ["O", 0.3138, 0.4446, 0.6951], ["O", 0.8235, 0.175, 0.761], ["O", 0.9327, 0.4102, 0.7478], ["O", 0.2852, 0.7616, 0.9337], ["O", 0.2261, 0.3664, 0.9628], ["B", 0.7056, 0.0859, 0.6794], ["O", 0.139, 0.8326, 0.889], ["O", 0.5319, 0.5516, 0.6125], ["O", 0.7083, 0.7984, 0.6142], ["O", 0.0915, 0.0377, 0.9144], ["B", 0.4675, 0.8922, 0.6849], ["O", 0.2752, 0.5991, 0.6132], ["O", 0.9179, 0.3263, 0.653], ["O", 0.5251, 0.8097, 0.932], ["B", 0.9217, 0.1521, 0.7703], ["O", 0.8649, 0.6539, 0.6132], ["B", 0.3889, 0.5732, 0.6838], ["O", 0.9958, 0.6863, 0.8531], ["B", 0.6394, 0.8036, 0.941], ["O", 0.3401, 0.7825, 0.804], ["B", 0.9686, 0.0221, 0.9065], ["B", 0.6434, 0.7, 0.8216], ["B", 0.9373, 0.8313, 0.7058], ["B", 0.1484, 0.855, 0.7299], ["O", 0.9926, 0.0091, 0.9645], ["B", 0.3185, 0.4776, 0.9484], ["B", 0.0509, 0.2007, 0.8162], ["O", 0.3798, 0.986, 0.8815], ["B", 0.5134, 0.2753, 0.6274], ["B", 0.2641, 0.5787, 0.641], ["O", 0.4253, 0.1379, 0.7043], ["O", 0.8358, 0.3299, 0.8796], ["O", 0.7101, 0.4426, 0.8652], ["O", 0.9681, 0.9643, 0.7045], ["O", 0.6663, 0.7033, 0.9329], ["O", 0.0475, 0.1526, 0.8416], ["O", 0.9147, 0.3915, 0.9644], ["B", 0.1806, 0.3613, 0.7056], ["O", 0.5969, 0.9872, 0.6943], ["O", 0.8007, 0.0156, 0.8417], ["B", 0.4528, 0.4092, 0.9164], ["O", 0.6718, 0.6401, 0.7968], ["B", 0.0062, 0.4119, 0.7248], ["O", 0.6902, 0.1223, 0.6527], ["O", 0.1809, 0.9351, 0.6095], ["O", 0.8349, 0.1476, 0.6898], ["O", 0.7242, 0.8974, 0.9627], ["O", 0.4991, 0.2877, 0.6537], ["O", 0.8526, 0.8796, 0.6542], ["B", 0.6828, 0.6266, 0.9542], ["B", 0.5689, 0.2828, 0.7546], ["O", 0.2871, 0.9787, 0.9253], ["O", 0.0725, 0.2798, 0.6834], ["B", 0.1523, 0.2186, 0.7466], ["B", 0.4723, 0.6741, 0.7288], ["O", 0.9466, 0.9959, 0.6126], ["O", 0.822, 0.251, 0.9245], ["O", 0.4848, 0.6806, 0.6998], ["O", 0.8246, 0.1973, 0.6119], ["B", 0.4282, 0.9438, 0.6382], ["Al", 0.5401, 0.525, 0.7716], ["B", 0.8758, 0.0207, 0.9525], ["O", 0.3496, 0.617, 0.9585], ["B", 0.7835, 0.037, 0.815], ["O", 0.8124, 0.6639, 0.963], ["O", 0.1771, 0.2288, 0.7187], ["O", 0.918, 0.1282, 0.8006], ["B", 0.2953, 0.8843, 0.9475], ["O", 0.6677, 0.9818, 0.8008], ["O", 0.4523, 0.8704, 0.6568], ["O", 0.8762, 0.6155, 0.8091]]}, "structure_after_r2scan": {"lattice_angstrom": [[9.567, 5.524, 0.0], [-9.567, 5.524, 0.0], [0.0, 0.0, 48.669]], "sites_fractional": [["Ga", 0.999, 0.4994, 0.5763], ["Ga", 0.1684, 0.8453, 0.5764], ["Ga", 0.9944, 0.9976, 0.5773], ["Ga", 0.1718, 0.3443, 0.574], ["Ga", 0.3258, 0.6559, 0.5793], ["Ga", 0.3368, 0.1683, 0.5744], ["Ga", 0.507, 0.5075, 0.576], ["Ga", 0.6713, 0.8294, 0.5763], ["Ga", 0.4965, 0.993, 0.577], ["Ga", 0.6623, 0.3301, 0.5765], ["Ga", 0.8368, 0.6615, 0.576], ["Ga", 0.8274, 0.1641, 0.5764], ["N", 0.1662, 0.672, 0.5652], ["N", 0.337, 0.0029, 0.5617], ["N", 0.1653, 0.1692, 0.5656], ["N", 0.3388, 0.5018, 0.562], ["N", 0.4982, 0.8232, 0.5653], ["N", 0.4991, 0.3377, 0.5628], ["N", 0.6747, 0.6681, 0.5622], ["N", 0.8298, 0.0004, 0.5628], ["N", 0.6601, 0.1626, 0.5632], ["N", 0.8302, 0.4932, 0.5622], ["N", 0.998, 0.8344, 0.563], ["N", 0.9997, 0.3322, 0.5641], ["Ga", 0.1672, 0.6683, 0.5242], ["Ga", 0.3342, 0.9999, 0.5225], ["Ga", 0.1661, 0.1663, 0.5236], ["Ga", 0.3353, 0.5013, 0.5225], ["Ga", 0.4997, 0.8314, 0.5242], ["Ga", 0.5006, 0.3347, 0.5231], ["Ga", 0.6682, 0.667, 0.5228], ["Ga", 0.8324, 0.9997, 0.5232], ["Ga", 0.665, 0.166, 0.5234], ["Ga", 0.8323, 0.4992, 0.5229], ["Ga", 0.9993, 0.8329, 0.5233], ["Ga", 0.9988, 0.3329, 0.5231], ["N", 0.0, 0.5, 0.51], ["N", 0.1667, 0.8333, 0.51], ["N", 0.0, 0.0, 0.51], ["N", 0.1667, 0.3333, 0.51], ["N", 0.3333, 0.6667, 0.51], ["N", 0.3333, 0.1667, 0.51], ["N", 0.5, 0.5, 0.51], ["N", 0.6667, 0.8333, 0.51], ["N", 0.5, 0.0, 0.51], ["N", 0.6667, 0.3333, 0.51], ["N", 0.8333, 0.6667, 0.51], ["N", 0.8333, 0.1667, 0.51], ["Ga", 0.0, 0.5, 0.4698], ["Ga", 0.1667, 0.8333, 0.4698], ["Ga", 0.0, 0.0, 0.4698], ["Ga", 0.1667, 0.3333, 0.4698], ["Ga", 0.3333, 0.6667, 0.4698], ["Ga", 0.3333, 0.1667, 0.4698], ["Ga", 0.5, 0.5, 0.4698], ["Ga", 0.6667, 0.8333, 0.4698], ["Ga", 0.5, 0.0, 0.4698], ["Ga", 0.6667, 0.3333, 0.4698], ["Ga", 0.8333, 0.6667, 0.4698], ["Ga", 0.8333, 0.1667, 0.4698], ["N", 0.1667, 0.6667, 0.4566], ["N", 0.3333, 1.0, 0.4566], ["N", 0.1667, 0.1667, 0.4566], ["N", 0.3333, 0.5, 0.4566], ["N", 0.5, 0.8333, 0.4566], ["N", 0.5, 0.3333, 0.4566], ["N", 0.6667, 0.6667, 0.4566], ["N", 0.8333, 1.0, 0.4566], ["N", 0.6667, 0.1667, 0.4566], ["N", 0.8333, 0.5, 0.4566], ["N", 0.0, 0.8333, 0.4566], ["N", 1.0, 0.3333, 0.4566], ["Ga", 0.1667, 0.6667, 0.4164], ["Ga", 0.3333, 1.0, 0.4164], ["Ga", 0.1667, 0.1667, 0.4164], ["Ga", 0.3333, 0.5, 0.4164], ["Ga", 0.5, 0.8333, 0.4164], ["Ga", 0.5, 0.3333, 0.4164], ["Ga", 0.6667, 0.6667, 0.4164], ["Ga", 0.8333, 1.0, 0.4164], ["Ga", 0.6667, 0.1667, 0.4164], ["Ga", 0.8333, 0.5, 0.4164], ["Ga", 0.0, 0.8333, 0.4164], ["Ga", 1.0, 0.3333, 0.4164], ["N", 0.0, 0.5, 0.4033], ["N", 0.1667, 0.8333, 0.4033], ["N", 0.0, 0.0, 0.4033], ["N", 0.1667, 0.3333, 0.4033], ["N", 0.3333, 0.6667, 0.4033], ["N", 0.3333, 0.1667, 0.4033], ["N", 0.5, 0.5, 0.4033], ["N", 0.6667, 0.8333, 0.4033], ["N", 0.5, 0.0, 0.4033], ["N", 0.6667, 0.3333, 0.4033], ["N", 0.8333, 0.6667, 0.4033], ["N", 0.8333, 0.1667, 0.4033], ["Ga", 0.0, 0.5, 0.363], ["Ga", 0.1667, 0.8333, 0.363], ["Ga", 0.0, 0.0, 0.363], ["Ga", 0.1667, 0.3333, 0.363], ["Ga", 0.3333, 0.6667, 0.363], ["Ga", 0.3333, 0.1667, 0.363], ["Ga", 0.5, 0.5, 0.363], ["Ga", 0.6667, 0.8333, 0.363], ["Ga", 0.5, 0.0, 0.363], ["Ga", 0.6667, 0.3333, 0.363], ["Ga", 0.8333, 0.6667, 0.363], ["Ga", 0.8333, 0.1667, 0.363], ["N", 0.1667, 0.6667, 0.3499], ["N", 0.3333, 1.0, 0.3499], ["N", 0.1667, 0.1667, 0.3499], ["N", 0.3333, 0.5, 0.3499], ["N", 0.5, 0.8333, 0.3499], ["N", 0.5, 0.3333, 0.3499], ["N", 0.6667, 0.6667, 0.3499], ["N", 0.8333, 1.0, 0.3499], ["N", 0.6667, 0.1667, 0.3499], ["N", 0.8333, 0.5, 0.3499], ["N", 0.0, 0.8333, 0.3499], ["N", 1.0, 0.3333, 0.3499], ["H", 0.3333, 1.0, 0.3289], ["H", 0.1667, 0.1667, 0.3289], ["H", 0.3333, 0.5, 0.3289], ["H", 0.5, 0.8333, 0.3289], ["H", 0.6667, 0.6667, 0.3289], ["H", 0.6667, 0.1667, 0.3289], ["H", 0.8333, 0.5, 0.3289], ["H", 0.0, 0.8333, 0.3289], ["H", 1.0, 0.3333, 0.3289], ["Ga", 0.9889, 0.4862, 0.9984], ["Ga", 0.167, 0.8368, 0.9997], ["Ga", 0.0001, 0.0011, 0.0022], ["Ga", 0.1766, 0.3382, 0.9992], ["Ga", 0.3349, 0.6625, 0.999], ["Ga", 0.333, 0.1665, 0.0029], ["Ga", 0.5107, 0.5063, 0.002], ["Ga", 0.6747, 0.8428, 0.001], ["Ga", 0.4917, 0.9985, 0.9986], ["Ga", 0.6557, 0.3272, 0.9978], ["Ga", 0.8336, 0.6662, 0.0003], ["Ga", 0.8401, 0.1698, 0.0012], ["N", 0.1632, 0.6617, 0.0096], ["N", 0.331, 0.9997, 0.015], ["N", 0.1668, 0.1693, 0.0138], ["N", 0.3405, 0.5039, 0.0136], ["N", 0.5003, 0.8326, 0.0116], ["N", 0.4984, 0.3348, 0.0147], ["N", 0.6732, 0.6771, 0.0145], ["N", 0.8363, 0.0043, 0.0148], ["N", 0.6666, 0.1641, 0.0112], ["N", 0.8271, 0.4941, 0.0121], ["N", 0.0, 0.8327, 0.0134], ["N", 0.0084, 0.3342, 0.0136], ["Ga", 0.1659, 0.6656, 0.052], ["Ga", 0.3332, 0.9999, 0.054], ["Ga", 0.1668, 0.1679, 0.0536], ["Ga", 0.3342, 0.5004, 0.0534], ["Ga", 0.4999, 0.8332, 0.0526], ["Ga", 0.5003, 0.3337, 0.0539], ["Ga", 0.6678, 0.6685, 0.0538], ["Ga", 0.8335, 0.0005, 0.0542], ["Ga", 0.6661, 0.1665, 0.0523], ["Ga", 0.8318, 0.4986, 0.0525], ["Ga", 0.9999, 0.8329, 0.0533], ["Ga", 0.0019, 0.3337, 0.0533], ["N", 0.0, 0.5, 0.0665], ["N", 0.1667, 0.8333, 0.0665], ["N", 0.0, 0.0, 0.0665], ["N", 0.1667, 0.3333, 0.0665], ["N", 0.3333, 0.6667, 0.0665], ["N", 0.3333, 0.1667, 0.0665], ["N", 0.5, 0.5, 0.0665], ["N", 0.6667, 0.8333, 0.0665], ["N", 0.5, 0.0, 0.0665], ["N", 0.6667, 0.3333, 0.0665], ["N", 0.8333, 0.6667, 0.0665], ["N", 0.8333, 0.1667, 0.0665], ["Ga", 0.0, 0.5, 0.1067], ["Ga", 0.1667, 0.8333, 0.1067], ["Ga", 0.0, 0.0, 0.1067], ["Ga", 0.1667, 0.3333, 0.1067], ["Ga", 0.3333, 0.6667, 0.1067], ["Ga", 0.3333, 0.1667, 0.1067], ["Ga", 0.5, 0.5, 0.1067], ["Ga", 0.6667, 0.8333, 0.1067], ["Ga", 0.5, 0.0, 0.1067], ["Ga", 0.6667, 0.3333, 0.1067], ["Ga", 0.8333, 0.6667, 0.1067], ["Ga", 0.8333, 0.1667, 0.1067], ["N", 0.1667, 0.6667, 0.1199], ["N", 0.3333, 1.0, 0.1199], ["N", 0.1667, 0.1667, 0.1199], ["N", 0.3333, 0.5, 0.1199], ["N", 0.5, 0.8333, 0.1199], ["N", 0.5, 0.3333, 0.1199], ["N", 0.6667, 0.6667, 0.1199], ["N", 0.8333, 1.0, 0.1199], ["N", 0.6667, 0.1667, 0.1199], ["N", 0.8333, 0.5, 0.1199], ["N", 0.0, 0.8333, 0.1199], ["N", 1.0, 0.3333, 0.1199], ["Ga", 0.1667, 0.6667, 0.1601], ["Ga", 0.3333, 1.0, 0.1601], ["Ga", 0.1667, 0.1667, 0.1601], ["Ga", 0.3333, 0.5, 0.1601], ["Ga", 0.5, 0.8333, 0.1601], ["Ga", 0.5, 0.3333, 0.1601], ["Ga", 0.6667, 0.6667, 0.1601], ["Ga", 0.8333, 1.0, 0.1601], ["Ga", 0.6667, 0.1667, 0.1601], ["Ga", 0.8333, 0.5, 0.1601], ["Ga", 0.0, 0.8333, 0.1601], ["Ga", 1.0, 0.3333, 0.1601], ["N", 0.0, 0.5, 0.1732], ["N", 0.1667, 0.8333, 0.1732], ["N", 0.0, 0.0, 0.1732], ["N", 0.1667, 0.3333, 0.1732], ["N", 0.3333, 0.6667, 0.1732], ["N", 0.3333, 0.1667, 0.1732], ["N", 0.5, 0.5, 0.1732], ["N", 0.6667, 0.8333, 0.1732], ["N", 0.5, 0.0, 0.1732], ["N", 0.6667, 0.3333, 0.1732], ["N", 0.8333, 0.6667, 0.1732], ["N", 0.8333, 0.1667, 0.1732], ["Ga", 0.0, 0.5, 0.2135], ["Ga", 0.1667, 0.8333, 0.2135], ["Ga", 0.0, 0.0, 0.2135], ["Ga", 0.1667, 0.3333, 0.2135], ["Ga", 0.3333, 0.6667, 0.2135], ["Ga", 0.3333, 0.1667, 0.2135], ["Ga", 0.5, 0.5, 0.2135], ["Ga", 0.6667, 0.8333, 0.2135], ["Ga", 0.5, 0.0, 0.2135], ["Ga", 0.6667, 0.3333, 0.2135], ["Ga", 0.8333, 0.6667, 0.2135], ["Ga", 0.8333, 0.1667, 0.2135], ["N", 0.1667, 0.6667, 0.2266], ["N", 0.3333, 1.0, 0.2266], ["N", 0.1667, 0.1667, 0.2266], ["N", 0.3333, 0.5, 0.2266], ["N", 0.5, 0.8333, 0.2266], ["N", 0.5, 0.3333, 0.2266], ["N", 0.6667, 0.6667, 0.2266], ["N", 0.8333, 1.0, 0.2266], ["N", 0.6667, 0.1667, 0.2266], ["N", 0.8333, 0.5, 0.2266], ["N", 0.0, 0.8333, 0.2266], ["N", 1.0, 0.3333, 0.2266], ["H", 0.3333, 1.0, 0.2476], ["H", 0.1667, 0.1667, 0.2476], ["H", 0.3333, 0.5, 0.2476], ["H", 0.5, 0.8333, 0.2476], ["H", 0.6667, 0.6667, 0.2476], ["H", 0.6667, 0.1667, 0.2476], ["H", 0.8333, 0.5, 0.2476], ["H", 0.0, 0.8333, 0.2476], ["H", 1.0, 0.3333, 0.2476], ["O", 0.6477, 0.2447, 0.7573], ["B", 0.7689, 0.1776, 0.6374], ["B", 0.2551, 0.7972, 0.816], ["B", 0.2826, 0.0244, 0.6237], ["O", 0.5667, 0.2681, 0.9645], ["O", 0.6544, 0.6453, 0.6541], ["O", 0.5139, 0.9137, 0.8492], ["B", 0.2939, 0.425, 0.7867], ["B", 0.9075, 0.255, 0.6827], ["O", 0.9975, 0.7821, 0.7225], ["O", 0.2712, 0.8503, 0.8465], ["O", 0.9473, 0.526, 0.8401], ["O", 0.8915, 0.3556, 0.6971], ["O", 0.2075, 0.9956, 0.733], ["B", 0.9657, 0.1683, 0.8586], ["B", 0.8817, 0.2848, 0.9494], ["Al", 0.5429, 0.9252, 0.8135], ["O", 0.1804, 0.3974, 0.8033], ["O", 0.423, 0.9504, 0.9645], ["Al", 0.1627, 0.0239, 0.9448], ["B", 0.3924, 0.7425, 0.9403], ["O", 0.3681, 0.7105, 0.7375], ["B", 0.8422, 0.8922, 0.6276], ["O", 0.1942, 0.1196, 0.6717], ["O", 0.8974, 0.5236, 0.6521], ["O", 0.5652, 0.4785, 0.896], ["O", 0.4393, 0.2995, 0.9275], ["O", 0.8769, 0.1643, 0.9628], ["B", 0.3479, 0.0987, 0.7311], ["B", 0.8137, 0.353, 0.9048], ["O", 0.9901, 0.1214, 0.8817], ["B", 0.8226, 0.7139, 0.8037], ["B", 0.9637, 0.4437, 0.6438], ["B", 0.29, 0.9463, 0.8989], ["O", 0.3154, 0.1599, 0.9646], ["B", 0.4489, 0.2466, 0.9519], ["B", 0.624, 0.6558, 0.6277], ["O", 0.3373, 0.9985, 0.6477], ["O", 0.8068, 0.7254, 0.6931], ["O", 0.1924, 0.7754, 0.7403], ["O", 0.3867, 0.4853, 0.9237], ["O", 0.822, 0.8274, 0.8165], ["O", 0.6075, 0.8254, 0.7995], ["O", 0.3176, 0.8154, 0.6997], ["B", 0.7843, 0.2961, 0.7536], ["O", 0.5316, 0.6314, 0.7373], ["O", 0.2671, 0.353, 0.762], ["B", 0.4071, 0.9115, 0.8609], ["O", 0.933, 0.4659, 0.6119], ["O", 0.1044, 0.4997, 0.6496], ["O", 0.5808, 0.4175, 0.7602], ["B", 0.2936, 0.7665, 0.7264], ["B", 0.997, 0.6589, 0.8257], ["B", 0.7692, 0.7472, 0.6684], ["Al", 0.073, 0.1157, 0.6939], ["O", 0.4298, 0.9253, 0.6114], ["O", 0.877, 0.0279, 0.9236], ["B", 0.8611, 0.4755, 0.8617], ["O", 0.0309, 0.1721, 0.7661], ["O", 0.0864, 0.4173, 0.7252], ["Al", 0.3571, 0.143, 0.6749], ["O", 0.1259, 0.6992, 0.8103], ["B", 0.675, 0.4548, 0.8912], ["O", 0.6218, 0.3174, 0.6132], ["B", 0.145, 0.8308, 0.86], ["O", 0.1699, 0.8753, 0.9626], ["O", 0.7138, 0.3889, 0.9108], ["O", 0.5611, 0.5331, 0.9657], ["O", 0.3667, 0.1625, 0.6132], ["O", 0.3407, 0.5651, 0.6524], ["O", 0.425, 0.5168, 0.7924], ["B", 0.8841, 0.551, 0.6256], ["O", 0.4111, 0.1766, 0.7538], ["O", 0.2759, 0.4478, 0.6961], ["O", 0.8346, 0.2047, 0.7602], ["O", 0.8817, 0.4198, 0.7424], ["O", 0.2884, 0.7694, 0.9347], ["O", 0.2297, 0.3725, 0.9625], ["B", 0.6716, 0.0566, 0.6793], ["O", 0.1637, 0.8837, 0.8859], ["O", 0.5275, 0.5519, 0.6124], ["O", 0.7072, 0.7966, 0.6147], ["O", 0.1098, 0.0722, 0.9156], ["B", 0.4358, 0.8588, 0.6845], ["O", 0.2308, 0.5274, 0.6079], ["O", 0.8855, 0.29, 0.6503], ["O", 0.5276, 0.8146, 0.9323], ["B", 0.9334, 0.2024, 0.7745], ["O", 0.8516, 0.6394, 0.6131], ["B", 0.3539, 0.562, 0.6808], ["O", 0.0252, 0.7658, 0.8472], ["B", 0.6437, 0.8105, 0.9407], ["O", 0.3722, 0.8619, 0.8018], ["B", 0.9948, 0.073, 0.9072], ["B", 0.7021, 0.7895, 0.8009], ["B", 0.9212, 0.8282, 0.7079], ["B", 0.1327, 0.8531, 0.7317], ["O", 0.9957, 0.0174, 0.9643], ["B", 0.3235, 0.4836, 0.9481], ["B", 0.0744, 0.3052, 0.8181], ["O", 0.4076, 0.9636, 0.8864], ["B", 0.5056, 0.2635, 0.6285], ["B", 0.2256, 0.53, 0.6369], ["O", 0.4141, 0.128, 0.7065], ["O", 0.8814, 0.3897, 0.8802], ["O", 0.7508, 0.4998, 0.8673], ["O", 0.9503, 0.9608, 0.7074], ["O", 0.6725, 0.7113, 0.933], ["O", 0.0788, 0.2734, 0.8445], ["O", 0.9173, 0.3994, 0.9649], ["B", 0.1432, 0.3589, 0.7064], ["O", 0.5647, 0.9572, 0.6942], ["O", 0.8347, 0.1146, 0.8472], ["B", 0.4644, 0.4222, 0.9161], ["O", 0.705, 0.6793, 0.7851], ["B", 0.9575, 0.4034, 0.7215], ["O", 0.6515, 0.0968, 0.6531], ["O", 0.1731, 0.9278, 0.61], ["O", 0.8035, 0.1153, 0.6884], ["O", 0.729, 0.9053, 0.9622], ["O", 0.4891, 0.2736, 0.6548], ["O", 0.852, 0.8732, 0.6546], ["B", 0.6856, 0.6326, 0.9543], ["B", 0.5481, 0.2861, 0.7565], ["O", 0.2972, 0.9902, 0.9257], ["O", 0.0421, 0.2629, 0.6847], ["B", 0.1493, 0.2525, 0.7505], ["B", 0.4533, 0.6713, 0.724], ["O", 0.9469, 0.9909, 0.6131], ["O", 0.8453, 0.2759, 0.9227], ["O", 0.4541, 0.6786, 0.6943], ["O", 0.7749, 0.1377, 0.6119], ["B", 0.4072, 0.9237, 0.6387], ["Al", 0.549, 0.5508, 0.7662], ["B", 0.8799, 0.0285, 0.9518], ["O", 0.3522, 0.6224, 0.9585], ["B", 0.8063, 0.1411, 0.8215], ["O", 0.8136, 0.6655, 0.9633], ["O", 0.1509, 0.2372, 0.7225], ["O", 0.9362, 0.2271, 0.8047], ["B", 0.3032, 0.8954, 0.9478], ["O", 0.6851, 0.0967, 0.8098], ["O", 0.4219, 0.8398, 0.6561], ["O", 0.8914, 0.6481, 0.8063]]}, "definitions": "The barrier for holes is the channel's valence edge less the insulator's, and that for electrons is the insulator's conduction edge less the channel's. By our own rule, the glass's valence edge passes over one filled level for every 20 anions, which in oxides usually puts it 0.2 to 0.7 eV under the highest, and with nitrogen can put it further. Its conduction edge passes over up to as many empty levels that are spread over fewer than ten atoms.", "run_times": ["r²SCAN and HSE06 on the channel's crystal (4 atoms): 11 s on 16 vCPUs (Intel Xeon).", "melt, quench and vibrations of the glass with PET-MAD, 6 runs (130 atoms): 1,109 to 1,446 s each on 4 vCPUs (Intel Xeon).", "r²SCAN relaxation of the glass in the DFT code, 6 runs (130 atoms): 233 to 2,054 s each on 16 vCPUs (AMD EPYC, Intel Xeon).", "levels of the glass in the DFT code, once with HSE06 and twice with dielectric-dependent PBE0, 6 runs (130 atoms): 219 to 491 s each on 16 vCPUs (AMD EPYC, Intel Xeon).", "melt and quench of the insulator on the channel with PET-MAD, 10 runs (312 atoms): 890 to 2,368 s each on 16 vCPUs (AMD EPYC, Intel Xeon).", "r²SCAN relaxation of the stack in the DFT code, 10 runs (402 atoms): 534 to 1,299 s each on 16 vCPUs (AMD EPYC, Intel Xeon)."]}